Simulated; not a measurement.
{"formula": "Sr2CaSnS4", "space_group": "P2/m", "property": "Bader charges", "method": {"name": "r²SCAN+rVV10, with Bader's analysis of the density", "program": "our DFT code", "known_error": "In our tests on over 100 crystals, our DFT code's and VASP's mean charges of an element differed by 0.01 e in the median, and by about 0.3 e at most, in perchlorates, where our DFT code's match a calculation with all the electrons."}, "notes": ["Sites are numbered by element in the order of the structure's list, and are given only where an element's atoms differ by 0.05 e or more.", "A Bader charge is not an oxidation state: in a salt it's usually smaller, and in an alloy it also counts how the atoms share the space.", "Our own script averages the atoms' charges, and gives any maximum of the density on a bond between two like atoms of a non-metal or metalloid to those atoms.", "The values leave out spin–orbit coupling.", "The remaining notes are on the crystal's structure and ground state.", "The gap in r²SCAN+rVV10 is typically 20 to 30% too narrow, by our tests."], "structure": {"cell": {"a": 7.19, "b": 4.164, "c": 7.246, "beta": 109.43}, "sites": [["Sr", "1a", 0, 0, 0], ["Sr", "1f", 0, 0.5, 0.5], ["Ca", "1e", 0.5, 0.5, 0], ["Sn", "1g", 0.5, 0, 0.5], ["S", "2m", 0.2605, 0, 0.7578], ["S", "2n", 0.2574, 0.5, 0.2473]], "relaxed_in": "r²SCAN+rVV10", "starting_structure": "a calculated one from the Alexandria database"}, "values": {"mean_charges_e": {"Sr": 1.51, "Ca": 1.53, "Sn": 1.06, "S": -1.4}, "charges_of_unlike_sites_e": {"S1": -1.44, "S2": -1.36}, "mean_basin_volumes_Å3": {"Sr": 18.5, "Ca": 13.8, "Sn": 22.8, "S": 32.7}}, "ground_state": {"method": "r²SCAN+rVV10", "program": "our DFT code", "energy_above_hull_meV_per_atom": 57, "magnetic_order": "none"}, "run_times": {"this_property": ["Our DFT code, r²SCAN+rVV10 single point with Bader charges (8 atoms, 200 k-points): 15 s on 4 vCPUs (AMD EPYC)."]}}